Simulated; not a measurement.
{"property": "formation energy and charge levels of a defect in a 2D semiconductor or insulator", "host": "monolayer MoS₂ (2H)", "formula": "MoS2", "defect": "Pd on a site of Mo beside a vacancy on a site of S", "symbol": "Pd_Mo–v_S", "series": ["Atoms on a site of Mo, beside a vacancy on a site of S, in monolayer MoS₂, with what is put in changing", "Monolayers with Pd on the site of a cation beside a vacancy on the site of an anion, with the host changing"], "method": "Plane-wave PAW DFT in our DFT code, on a free-standing monolayer that repeats only in its plane, with no symmetry and no vibrations. r²SCAN+rVV10 made 90 rough relaxations in a cell of 48 sites at one k-point, from different sites, remade bonds, random moves and net spins, and from the lowest neutral shapes among 120 relaxations in a learned potential. The search had no starts from the learned potential PET-MAD. In 3,051 other cases its starts gave a neutral form over 0.1 eV (4% of a typical gap) below the other first starts' in 1.0%, and such a form of another defect in 2.4%. That test covered only neutral states. r²SCAN+rVV10 relaxed the lowest few at each charge in the main cell of 108 sites at Γ, and HSE06, which has no dispersion here, relaxed the lowest few of those, and each charge's shape at the next. r²SCAN+rVV10 also tried HSE06's lowest. rev-vdW-DF2 relaxed only r²SCAN+rVV10's lowest, or failing that HSE06's. Each of these three functionals has its own lattice, which is held. Forces were brought under 0.025 eV/Å. The charges from −2 to +2 were tried. The screened hybrid is a single point on HSE06's structure. It is r²SCAN with a share of exact exchange that follows the sheet's calculated screening, from 6% at short range to 100% at long range. Spin–orbit coupling is only in the values that name it, which are single points with any moment along the normal. Each listed charge's lowest state in the main cell was tested by our DFT code's search for lower electronic states. A charged cell is corrected to a lone defect by our own form of the dielectric-slab correction (after Komsa and others, Phys. Rev. X 4, 031044), with r²SCAN+rVV10's static polarisabilities and the far atoms' potentials.", "lab_check_and_known_error": "This kind missed its lab check for levels, sites and ionisation energies, and passed it for the type of doping. The levels were measured by tunnelling in Mo and W dichalcogenides on substrates, while these sheets are free, and are themselves uncertain by 0.1 to 0.35 eV. With spin–orbit shifts added, HSE06's one-electron levels missed 21 measured depths by 0.30 eV on average (14% of the gap, against a mark of 10%), mostly by being shallower, and ordered 87% of clearly different pairs rightly. Its charge transition levels missed 12 by 0.29 eV (15%), the screened hybrid's by 0.27 (14%), and both ordered only 55% rightly. HSE06 had the measured type of doping in 24 of 26 cases, and the site, shape or spin in 10 of 14, some of them measured on thicker crystals, and two hosts' ionisation energies missed by 3% on average. Before doubtful measurements were set aside those were 25 of 29, 10 of 15 and, for three hosts, 6%. No formation energy was checked against a measurement. In r²SCAN+rVV10, and mostly in Mo and W dichalcogenides, a cell about twice as large moved formation energies and levels by 0.02 eV on average (under 1% of the mean energy or gap), though a shallow carrier's can move by 0.2. In that functional VASP repeated 49 formation energies to 0.02 eV on average (0.7% of their mean size), and 99 levels to under 0.01 eV (0.3% of the gap). In 59 cases from across this kind, a search with three times the starts found an HSE06 state that was over 0.1 eV lower (4% of a typical gap) at 10 of 195 charges, by up to 0.85 eV, though at none in a Mo or W dichalcogenide.", "definitions": "A defect counts as named while its guests stay near their sites and no other atom leaves its own by most of a bond. Other defects of the same atoms, such as swaps, weren't searched in full. Charge transition levels are thermodynamic, between the lowest shapes and spins found at each charge, and include the weakly screened energy of charging a sheet in vacuum. Of the band gaps, only the screened hybrid's and G₀W₀'s have that energy too, so a level just beyond another method's edge (a negative depth) can be inside a free sheet's gap. The screened hybrid's depths can be a few tenths of an eV too large, as its gap is mostly wider than G₀W₀'s and lacks spin–orbit coupling. A substrate or a dielectric would narrow the gap, and make donors and acceptors shallower. A carrier spreads over the cell if its mean weight on the outer half of the atoms is over 60% of that on all. A charge that is only such a carrier isn't counted, and a method that doesn't hold a charge has no value for its levels. A defect that is positive at mid-gap acts as a donor, and one that is negative as an acceptor, while a neutral one may still be a deep trap. There two charges are given where a level lies within 0.1 eV, and a neutral defect's spread carrier counts as given up. The screening length is 2π times the in-plane polarisability. One-electron levels are Kohn–Sham eigenvalues above that method's valence band, aligned by the far atoms with no charge correction. They're among the ten bands on either side of the last filled one, less those that spread over the cell. Without spin or spin–orbit coupling each holds two electrons. HSE06's solid reservoirs have r²SCAN+rVV10's cells, which are scaled to its own minimum unless they hold layers, chains or molecules. In a limit that is rich in one of the host's elements, the monolayer sets the other's, and no further compound is considered. A method in which the monolayer is unstable against its elements has no such limits. Heights count from the bent sheet, and nearest atoms are in Å from the defect's middle, with z along the normal. Moments are Hirshfeld's. A small v is a vacancy.", "notes": ["HSE06 suits metals poorly, so its formation energies that rest on metallic Pd are less sure, though the levels don't rest on that. In HSE06, r²SCAN+rVV10 and rev-vdW-DF2 that metal has a cohesion of about 3.0, 4.4 and 4.0 eV an atom.", "Pd_Mo–v_S(+2) has opposed moments in HSE06, which favours them, so it may be a broken-symmetry stand-in for the true spin state. Its largest moment is 0.6 μB there, and 0.5 in r²SCAN+rVV10.", "In HSE06 the level to the charge -2 lies well inside the conduction band, and isn't listed."], "host_values": {"lattice_constants_Å": {"HSE06": [3.15], "r²SCAN+rVV10": [3.172], "rev-vdW-DF2": [3.17]}, "bonds_in_HSE06_Å": {"Mo–S": [2.39]}, "band_gap_eV": {"HSE06": 2.22, "screened hybrid": 2.75, "r²SCAN+rVV10": 1.77, "rev-vdW-DF2": 1.73, "r²SCAN+rVV10 with spin–orbit coupling": 1.73, "G₀W₀ from r²SCAN, on HSE06's structure": 2.49}, "valence_band_from_the_vacuum_eV": {"HSE06": -6.38, "screened hybrid": -6.66, "r²SCAN+rVV10": -6.16, "rev-vdW-DF2": -6.16, "r²SCAN+rVV10 with spin–orbit coupling": -6.12}, "static_screening_length_in_r²SCAN+rVV10_Å": 42.2, "formation_energy_eV_per_formula_unit": {"HSE06": -2.92, "r²SCAN+rVV10": -2.78, "rev-vdW-DF2": -2.68}}, "formation_energy_when_neutral_eV": {"from fcc Pd, bcc Mo and α-S": {"HSE06": 6.14, "r²SCAN+rVV10": 6.15, "rev-vdW-DF2": 5.97}, "on the two limits": "They are lower bounds, since a guest's own compounds with the host's elements may form first, which can raise them by several eV.", "Mo-rich, with Pd from fcc Pd": {"HSE06": 4.68, "r²SCAN+rVV10": 4.76, "rev-vdW-DF2": 4.63}, "S-rich, with Pd from fcc Pd": {"HSE06": 3.22, "r²SCAN+rVV10": 3.37, "rev-vdW-DF2": 3.29}}, "energy_to_part_it_into_its_two_neutral_defects_eV": {"HSE06": 2.12, "r²SCAN+rVV10": 1.96, "rev-vdW-DF2": 1.86}, "charge_with_the_Fermi_level_at_mid_gap": {"HSE06": "0", "screened hybrid": "0", "r²SCAN+rVV10": "0", "rev-vdW-DF2": "0"}, "charges_stable_within_the_gap": {"HSE06": [1, 0, -1], "screened hybrid": [1, 0, -1]}, "charge_transition_levels": [{"transition": "(+2/+1)", "from_the_vacuum_eV": {"HSE06": -6.76, "screened hybrid": -6.75, "r²SCAN+rVV10": -6.78, "rev-vdW-DF2": -6.79, "r²SCAN+rVV10 with spin–orbit coupling": -6.78}, "above_the_valence_band_eV": {"HSE06": -0.38, "screened hybrid": -0.09, "r²SCAN+rVV10": -0.62, "rev-vdW-DF2": -0.63, "r²SCAN+rVV10 with spin–orbit coupling": -0.65}, "below_the_conduction_band_eV": {"HSE06": 2.6, "screened hybrid": 2.85, "r²SCAN+rVV10": 2.39, "rev-vdW-DF2": 2.36, "r²SCAN+rVV10 with spin–orbit coupling": 2.38}}, {"transition": "(+1/0)", "from_the_vacuum_eV": {"HSE06": -5.85, "screened hybrid": -5.84, "r²SCAN+rVV10": -5.85, "rev-vdW-DF2": -5.89, "r²SCAN+rVV10 with spin–orbit coupling": -5.85}, "above_the_valence_band_eV": {"HSE06": 0.53, "screened hybrid": 0.82, "r²SCAN+rVV10": 0.31, "rev-vdW-DF2": 0.27, "r²SCAN+rVV10 with spin–orbit coupling": 0.27}, "below_the_conduction_band_eV": {"HSE06": 1.69, "screened hybrid": 1.93, "r²SCAN+rVV10": 1.46, "rev-vdW-DF2": 1.46, "r²SCAN+rVV10 with spin–orbit coupling": 1.46}}, {"transition": "(0/-1)", "from_the_vacuum_eV": {"HSE06": -4.56, "screened hybrid": -4.57, "r²SCAN+rVV10": -4.6, "rev-vdW-DF2": -4.62, "r²SCAN+rVV10 with spin–orbit coupling": -4.6}, "above_the_valence_band_eV": {"HSE06": 1.81, "screened hybrid": 2.09, "r²SCAN+rVV10": 1.56, "rev-vdW-DF2": 1.54, "r²SCAN+rVV10 with spin–orbit coupling": 1.52}, "below_the_conduction_band_eV": {"HSE06": 0.41, "screened hybrid": 0.66, "r²SCAN+rVV10": 0.21, "rev-vdW-DF2": 0.19, "r²SCAN+rVV10 with spin–orbit coupling": 0.21}}], "agreement_of_the_methods": "HSE06, r²SCAN+rVV10 and rev-vdW-DF2 agree on the sign of the formation energy from the elements, and span 0.18 eV, or 3% of the largest. HSE06, screened hybrid, r²SCAN+rVV10 and rev-vdW-DF2 agree on its charge at mid-gap. From the vacuum, the 4 functionals' (+2/+1) levels span 0.04 eV, or 2% of HSE06's gap. From the vacuum, the 4 functionals' (+1/0) levels span 0.05 eV, or 2% of HSE06's gap. From the vacuum, the 4 functionals' (0/-1) levels span 0.06 eV, or 3% of HSE06's gap.", "states": [{"charge": 2, "method": "HSE06", "net_spin_μB": 0, "structure": "One Pd lies 0.12 Å along the normal and 0.33 Å sideways from a site of Mo, with 5 S at 2.34 (×4) and 2.46 Å and 6 Mo at 2.92 (×2), 3.23 (×2) and 3.51 (×2) Å. A site of S is empty, and around it Mo–Mo is 3.16 Å, against 3.15 Å in the perfect sheet. The two sites are 2.39 Å apart.", "largest_moments_μB": ["Mo 0.62", "Mo -0.62", "Mo -0.12", "Mo 0.11"], "Bader_charges_e": ["Pd +0.23"], "one_electron_levels_in_the_gap_eV": {"HSE06": ["0.98: up, empty, 61% on Mo, 33% on S, 6% on Pd", "1.24: up, empty, 48% on Mo, 40% on S, 12% on Pd", "1.47: up, empty, 63% on Mo, 31% on S, 6% on Pd", "1.71: up, empty, 64% on S, 28% on Pd, 8% on Mo", "1.91: up, empty, 71% on Mo, 27% on S", "0.98: down, empty, 61% on Mo, 33% on S, 6% on Pd", "1.24: down, empty, 48% on Mo, 40% on S, 12% on Pd", "1.47: down, empty, 63% on Mo, 31% on S, 6% on Pd", "1.71: down, empty, 64% on S, 28% on Pd, 8% on Mo", "1.92: down, empty, 71% on Mo, 27% on S"], "r²SCAN+rVV10 with spin–orbit coupling": ["0.48 (×2): empty", "0.77 (×2): empty", "0.95 (×2): empty", "1.08 (×2): empty", "1.34 (×2): empty", "1.64 (×2): empty"]}, "charge_correction_eV": 3.0, "nearest_atoms": ["Pd 0.00 -1.07 -0.18", "S 0.00 1.02 -1.46", "S -1.61 -1.61 1.45", "S 1.61 -1.61 1.45", "S 1.69 -1.73 -1.65", "S -1.69 -1.73 -1.65", "Mo -1.58 2.07 -0.12", "Mo 1.58 2.07 -0.13", "Mo 1.62 -3.49 -0.05", "Mo -1.62 -3.49 -0.05", "S 3.08 1.09 1.47", "S -3.08 1.09 1.47", "S 1.54 3.77 1.52", "S -1.55 3.77 1.52", "Mo 3.21 -0.75 -0.07", "Mo -3.21 -0.75 -0.07", "S 0.00 -4.41 -1.57", "S 0.00 -4.35 1.51"], "next_states_found": [{"higher_by_eV": {"HSE06": 0.05}, "net_spin_μB": 2, "structure": "One Pd lies 0.12 Å along the normal and 0.35 Å sideways from a site of Mo, with 5 S at 2.34 (×4) and 2.46 Å and 4 Mo at 2.90 (×2) and 3.24 (×2) Å. A site of S is empty, and around it Mo–Mo is 3.19 Å, against 3.15 Å in the perfect sheet. The two sites are 2.39 Å apart."}]}, {"charge": 1, "method": "HSE06", "net_spin_μB": 1, "structure": "One Pd lies 0.12 Å along the normal and 0.39 Å sideways from a site of Mo, with 5 S at 2.33 (×4) and 2.45 Å and 5 Mo at 2.85, 2.90, 3.16, 3.35 and 3.50 Å. A site of S is empty, and around it Mo–Mo is 3.17 Å, against 3.15 Å in the perfect sheet. The two sites are 2.39 Å apart.", "largest_moments_μB": ["Mo 0.63", "Mo 0.25", "Mo -0.16", "Mo 0.10"], "Bader_charges_e": ["Pd +0.25"], "one_electron_levels_in_the_gap_eV": {"HSE06": ["0.32: up, filled, 63% on Mo, 33% on S", "1.45: up, empty, 47% on Mo, 41% on S, 12% on Pd", "1.54: up, empty, 62% on Mo, 31% on S, 6% on Pd", "1.90: up, empty, 61% on S, 27% on Pd, 13% on Mo", "2.03: up, empty, 70% on Mo, 27% on S", "0.20: down, filled, 66% on Mo, 32% on S", "1.20: down, empty, 61% on Mo, 33% on S, 6% on Pd", "1.50: down, empty, 46% on Mo, 40% on S, 14% on Pd", "1.74: down, empty, 64% on Mo, 31% on S, 5% on Pd", "1.96: down, empty, 62% on S, 27% on Pd, 11% on Mo", "2.10: down, empty, 71% on Mo, 27% on S"], "r²SCAN+rVV10 with spin–orbit coupling": ["0.08: filled", "0.25 (×2): filled", "0.69: empty", "0.94: empty", "1.00: empty", "1.08: empty", "1.19: empty", "1.28: empty", "1.35: empty", "1.44: empty", "1.51: empty"]}, "charge_correction_eV": 0.76, "nearest_atoms": ["Pd -0.04 -1.10 -0.17", "S 0.06 1.00 -1.43", "S 1.62 -1.53 1.42", "S -1.71 -1.73 -1.68", "S -1.62 -1.63 1.46", "S 1.69 -1.66 -1.63", "Mo -1.51 2.08 -0.13", "Mo 1.66 2.05 -0.12", "Mo -1.61 -3.48 -0.05", "Mo 1.67 -3.44 -0.05", "S -3.03 1.10 1.46", "S -1.48 3.79 1.51", "S 1.60 3.78 1.51", "S 3.16 1.14 1.49", "Mo -3.18 -0.74 -0.08", "Mo 3.27 -0.66 -0.08", "S 0.04 -4.36 -1.57", "S 0.04 -4.31 1.50"], "next_states_found": [{"higher_by_eV": {"HSE06": 0.37}, "net_spin_μB": 3, "structure": "One Pd lies 0.08 Å along the normal and 0.37 Å sideways from a site of Mo, with 5 S at 2.33 (×4) and 2.63 Å and 4 Mo at 2.88 (×2) and 3.24 (×2) Å. A site of S is empty, and around it Mo–Mo is 3.15 Å, against 3.15 Å in the perfect sheet. The two sites are 2.39 Å apart."}]}, {"charge": 0, "method": "HSE06", "net_spin_μB": 0, "structure": "One Pd lies 0.11 Å along the normal and 0.48 Å sideways from a site of Mo, with 5 S at 2.32 (×4) and 2.45 Å and 4 Mo at 2.80 (×2) and 3.30 (×2) Å. A site of S is empty, and around it Mo–Mo is 3.22 Å, against 3.15 Å in the perfect sheet. The two sites are 2.39 Å apart.", "Bader_charges_e": ["Pd +0.28"], "one_electron_levels_in_the_gap_eV": {"HSE06": ["0.29: filled, 65% on Mo, 32% on S", "0.57: filled, 62% on Mo, 33% on S", "1.73: empty, 46% on Mo, 40% on S, 14% on Pd", "1.82: empty, 64% on Mo, 33% on S", "2.14: empty, 68% on Mo, 27% on S"], "r²SCAN+rVV10 with spin–orbit coupling": ["0.31 (×2): filled", "0.55 (×2): filled", "1.20 (×2): empty", "1.32 (×2): empty", "1.56 (×2): empty", "1.63 (×2): empty"]}, "nearest_atoms": ["Pd 0.00 -1.15 -0.17", "S 0.00 0.98 -1.37", "S 1.64 -1.52 1.43", "S -1.64 -1.52 1.43", "S 1.72 -1.64 -1.65", "S -1.72 -1.64 -1.65", "Mo -1.61 2.06 -0.11", "Mo 1.61 2.06 -0.11", "Mo 1.66 -3.40 -0.05", "Mo -1.66 -3.40 -0.05", "S -1.55 3.81 1.50", "S 1.55 3.81 1.51", "S 3.12 1.17 1.49", "S -3.13 1.17 1.49", "Mo 3.26 -0.62 -0.09", "Mo -3.26 -0.62 -0.09", "S 0.00 -4.30 -1.56", "S 0.00 -4.25 1.50"], "next_states_found": [{"higher_by_eV": {"HSE06": 0.31}, "net_spin_μB": 2, "structure": "One Pd lies 0.07 Å along the normal and 0.36 Å sideways from a site of Mo, with 5 S at 2.31, 2.33 (×2), 2.36 and 2.56 Å and 5 Mo at 2.90, 2.92, 3.15, 3.30 and 3.50 Å. A site of S is empty, and around it Mo–Mo is 3.10 Å, against 3.15 Å in the perfect sheet. The two sites are 2.39 Å apart."}]}, {"charge": -1, "method": "HSE06", "net_spin_μB": 1, "structure": "One Pd lies 0.07 Å along the normal and 0.46 Å sideways from a site of Mo, with 5 S at 2.31 (×2), 2.33 (×2) and 2.59 Å and 4 Mo at 2.83 (×2) and 3.27 (×2) Å. A site of S is empty, and around it Mo–Mo is 3.15 Å, against 3.15 Å in the perfect sheet. The two sites are 2.39 Å apart.", "largest_moments_μB": ["Mo 0.30", "Mo 0.27", "Mo -0.26", "Mo -0.25", "Mo 0.24", "Mo 0.19", "Pd 0.18"], "Bader_charges_e": ["Pd +0.28"], "one_electron_levels_in_the_gap_eV": {"HSE06": ["0.34: up, filled, 66% on Mo, 32% on S", "0.78: up, filled, 59% on Mo, 35% on S, 6% on Pd", "1.20: up, filled, 46% on Mo, 40% on S, 14% on Pd", "1.93: up, empty, 65% on Mo, 31% on S", "0.36: down, filled, 66% on Mo, 31% on S", "0.81: down, filled, 59% on Mo, 35% on S, 6% on Pd", "1.94: down, empty, 51% on Mo, 41% on S, 9% on Pd", "2.05: down, empty, 64% on Mo, 27% on S, 9% on Pd"], "r²SCAN+rVV10 with spin–orbit coupling": ["0.44 (×2): filled", "0.76: filled", "0.80: filled", "1.13: filled", "1.42 (×2): empty", "1.51: empty", "1.72: empty"]}, "charge_correction_eV": 0.75, "nearest_atoms": ["Pd 0.00 -1.14 -0.12", "S 0.01 1.08 -1.47", "S -1.63 -1.54 1.45", "S 1.63 -1.55 1.46", "S -1.70 -1.65 -1.63", "S 1.70 -1.66 -1.65", "Mo -1.58 2.10 -0.15", "Mo 1.57 2.12 -0.17", "Mo 1.64 -3.45 -0.04", "Mo -1.65 -3.45 -0.03", "S 3.06 1.16 1.45", "S -3.08 1.17 1.46", "S -1.54 3.82 1.49", "S 1.53 3.83 1.49", "Mo -3.24 -0.66 -0.08", "Mo 3.24 -0.66 -0.09", "S -0.01 -4.33 -1.55", "S 0.00 -4.29 1.51"], "next_states_found": [{"higher_by_eV": {"HSE06": 0.22}, "net_spin_μB": 1, "structure": "One Pd lies 0.24 Å along the normal and 0.44 Å sideways from a site of Mo, with 4 S at 2.29, 2.32, 2.42 and 2.54 Å and 5 Mo at 2.81, 2.91, 3.06, 3.37 and 3.48 Å. From it, that site's other neighbours are 1 S at 3.17 Å. A site of S is empty, and around it Mo–Mo is 3.10 Å, against 3.15 Å in the perfect sheet. The two sites are 2.39 Å apart. Its moments are opposed (a broken-symmetry state), so this isn't a true gap between multiplets."}, {"higher_by_eV": {"HSE06": 0.24}, "net_spin_μB": 3, "structure": "One Pd lies 0.09 Å along the normal and 0.42 Å sideways from a site of Mo, with 5 S at 2.32 (×3), 2.33 and 2.58 Å and 4 Mo at 2.88 (×2), 3.25 and 3.27 Å. A site of S is empty, and around it Mo–Mo is 3.16 Å, against 3.15 Å in the perfect sheet. The two sites are 2.39 Å apart."}]}], "lowest_neutral_shapes_of_the_search": [{"method": "r²SCAN+rVV10, roughly, in the small cell", "above_the_lowest_eV": 0.0, "net_spin_μB": 0, "structure": "One Pd lies 0.10 Å along the normal and 0.50 Å sideways from a site of Mo, with 5 S at 2.33 (×4) and 2.45 Å and 4 Mo at 2.81 (×2) and 3.30 (×2) Å. A site of S is empty, and around it Mo–Mo is 3.21 Å, against 3.17 Å in the perfect sheet. The two sites are 2.41 Å apart."}, {"method": "r²SCAN+rVV10, roughly, in the small cell", "above_the_lowest_eV": 0.52, "net_spin_μB": 0, "structure": "One Pd lies 0.22 Å along the normal and 0.43 Å sideways from a site of Mo, with 4 S at 2.33 (×2), 2.38 and 2.42 Å and 4 Mo at 2.83, 2.86, 3.22 and 3.25 Å. From it, that site's other neighbours are 1 S at 3.19 Å. A site of S is empty, and around it Mo–Mo is 3.11 Å, against 3.17 Å in the perfect sheet. The two sites are 2.40 Å apart."}, {"method": "r²SCAN+rVV10, roughly, in the small cell", "above_the_lowest_eV": 0.69, "net_spin_μB": 4, "structure": "One Pd lies 0.21 Å sideways from a site of Mo, with 5 S at 2.30, 2.48 (×2) and 2.55 (×2) Å and 6 Mo at 3.04 (×2), 3.17 (×2) and 3.38 (×2) Å. A site of S is empty, and around it Mo–Mo is 3.15 Å, against 3.17 Å in the perfect sheet. The two sites are 2.40 Å apart."}, {"method": "r²SCAN+rVV10, roughly, in the small cell", "above_the_lowest_eV": 1.13, "net_spin_μB": 0, "structure": "One S lies 1.39 Å from the sheet's middle plane, in a hollow, with 1 Pd at 2.31 Å and 2 Mo at 2.53 Å. One Pd lies 0.20 Å along the normal and 0.36 Å sideways from a site of Mo, with 5 S at 2.31 (×2), 2.34 and 2.37 (×2) Å and 4 Mo at 2.93 (×2) and 3.20 (×2) Å. A site of S is empty, and around it Mo–Mo is 3.29 Å, against 3.17 Å in the perfect sheet. A site of S is empty, and around it Mo–Mo is 3.30 Å, against 3.17 Å in the perfect sheet."}], "run_times": ["r²SCAN+rVV10 single point in our DFT code (48 atoms): 16 s on 4 vCPUs (AMD EPYC).", "r²SCAN+rVV10 rough relaxations of the search, up to eight in turn, in our DFT code, 20 runs (47 atoms): 39 to 1,310 s each on 4 vCPUs (AMD EPYC 9755).", "relaxations with a learned potential, and not DFT (47 atoms): 4 s on one shared H100.", "r²SCAN+rVV10 single point in our DFT code, 7 runs (107 to 108 atoms): 25 to 126 s each on 16 vCPUs (AMD EPYC, AMD EPYC 9755, Intel Xeon 6975P-C).", "r²SCAN+rVV10 relaxation in our DFT code, 14 runs (107 atoms): 72 to 426 s each on 16 vCPUs (AMD EPYC 9755, Intel Xeon 6975P-C).", "HSE06 single point in our DFT code (108 atoms): 13 s on one H200.", "HSE06 relaxation in our DFT code, 19 runs (107 atoms): 12 to 45 s each on one H100.", "HSE06 search for a lower electronic state in our DFT code, 7 runs (107 atoms): 33 to 142 s each on one H100.", "r²SCAN+rVV10 search for a lower electronic state in our DFT code, 7 runs (107 atoms): 302 to 588 s each on 16 vCPUs (AMD EPYC 9755, Intel Xeon 6975P-C).", "screened hybrid single point in our DFT code (108 atoms): 22 s on one H200.", "screened hybrid single point with a search for a lower electronic state in our DFT code, 5 runs (107 atoms): 42 to 111 s each on one H100.", "rev-vdW-DF2 single point in our DFT code (108 atoms): 21 s on 16 vCPUs (AMD EPYC).", "rev-vdW-DF2 relaxation with a search for a lower electronic state in our DFT code, 5 runs (107 atoms): 92 to 407 s each on 16 vCPUs (AMD EPYC 9755).", "r²SCAN+rVV10 spin–orbit single point in our DFT code (108 atoms): 10 s on one H200.", "r²SCAN+rVV10 spin–orbit single point with a search for a lower electronic state in our DFT code, 5 runs (107 atoms): 17 to 47 s each on one H100."]}